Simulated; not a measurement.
{"formula": "CuGaS2", "space_group": "I-42d", "property": "how the gap and the moments change with volume and pressure", "method": {"name": "a calculation under pressure, starting from the crystal as relaxed in r²SCAN", "program": "our DFT code", "run_in": "r²SCAN", "as_run": ["Our DFT code calculated the response to pressure, in r²SCAN."], "in_general": "The crystal is held at 2% less and more volume, or 1% if its gap is narrow, with its shape and atoms relaxed, in the ground state's own method and magnetic order. The gap is that method's own, and not a hybrid's. No slope counts where the two sides differ widely, as when another band edge or spin state takes over. Our DFT code or VASP gives each cell's forces, stress, moments and levels. Our DFT code relaxes the atoms, and our own scripts do so for VASP, whose stress they correct for its cutoff. They also choose the cells and take differences."}, "values": {"gap's_slope_with_the_logarithm_of_the_volume_in_eV": -5.44, "gap's_slope_with_pressure_in_meV_per_GPa": 63.3, "least_direct_gap's_slope_with_the_logarithm_of_the_volume_in_eV": -5.44, "growth_of_the_moments_for_1%_more_volume_in_%": null, "bulk_modulus_under_hydrostatic_pressure_in_GPa": 86}, "structure": {"cell": {"a": 5.319, "c": 10.513}, "sites": [["Cu", "4a", 0, 0, 0], ["Ga", "4b", 0, 0, 0.5], ["S", "8d", 0.2501, 0.25, 0.125]], "relaxed_in": "r²SCAN", "starting_structure": "a measured one from the Crystallography Open Database"}, "notes_on_the_results": {"notes": ["Our DFT code calculated the response to pressure, in r²SCAN.", "Under pressure: with 2% less and more volume (steps of 0.02 in ln V), and the shape and atoms relaxed, the pressure changes by +1.80 and −1.64 GPa, which is a bulk modulus of 85.9 GPa. Each 1% of volume changes a by 0.35% and c by 0.31%.", "The r²SCAN gap changes by +110 meV when squeezed and by −108 meV when stretched, so dE/d ln V is −5.44 eV and dE/dP is 63.3 meV per GPa.", "The gap stays direct, so the least direct gap has the same slope."]}, "run_times": {"this_calculation": ["Our DFT code, r²SCAN relaxation in a fixed cell, 5 runs (8 atoms, 245 k-points): from 17 s (2 steps) to 46 s (1 step) on 4 vCPUs, summing to 2.6 min.", "Our DFT code, r²SCAN single point with band energies, 3 runs (8 atoms, 75 k-points, bands at 40 k-points): 9 s each on 4 vCPUs (AMD EPYC), summing to 27 s.", "Together these used 12 vCPU-minutes."]}}